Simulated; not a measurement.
{"formula": "Y2O2Te", "space_group": "I4/mmm", "property": "point defect", "of": {"defect": "O on Te's site"}, "method": {"name": "r²SCAN supercell at one k-point, searched from several starting structures in PBEsol, relaxed in VASP, given its energies by single points in our DFT code, corrected for its size, and set against HSE06's band edges", "program": "VASP 6.6.1 for the supercells' structures, with our DFT code for their energies, our DFT code for the band edges and the permittivity, and pydefect 0.10.1 for the correction", "known_error": "This sort of defect wasn't checked systematically, but donors' levels deeper than 0.1 eV were 0.4 eV from measured ones on average, and anion vacancies' 0.6 eV; formation energies were 0.5 eV off for Schottky and Frenkel pairs, nearly all in halides, and a like calculation of neutral oxygen vacancies was 0.8 eV off. All those tests but the oxygen vacancies' had VASP's energies for the supercells, and not our DFT code's. The cells weren't relaxed again in our DFT code, which would usually change the energies only slightly."}, "notes": ["Charges from +2 to −2 were calculated, in a supercell of 60 atoms whose images lie 11.1 Å apart. There, at one mean-value k-point, away from Γ, VASP relaxed 18 defect structures with PBEsol, and then, with r²SCAN, the best at each charge that the defect held. A relaxation stops, often at its first step in the second functional, once it is predicted to gain under 4 meV more in the first or 8 meV in the second, and that gain is counted. One that runs out of steps may have up to 50 meV left. The size correction (after Kumagai and Oba) uses a static permittivity of 14 to 28 by axis.", "O₂ is taken as no richer than at 1000 K and 1 bar, and all else is at 0 K.", "The remaining notes are on the crystal's structure and ground state.", "The gap in r²SCAN is typically 20 to 30% too narrow, by our tests."], "caution": "Some of these results are doubtful; see the notes after them.", "values": {"host_band_gap_eV": 1.65, "stable_charges": [2, 0], "transition_levels": [{"charges": "+2/0", "above_valence_band_eV": null, "below_conduction_band_eV": null}], "formation_energy_with_fermi_level_at_valence_band_top_eV": {"+2": null, "+1": 1.99, "0": 1.74}, "formation_energy_with_fermi_level_in_mid_gap_eV": 1.74, "growth_for_these_energies": {"favours_the_defect": "most", "chemical_potentials_from_elements_at_0_K_eV": {"O": -3.08, "Te": 0.0}, "in_equilibrium_with": ["solid Y₂O₃ from the Materials Project"]}, "opposite_growth": {"chemical_potentials_from_elements_at_0_K_eV": {"O": -3.89, "Te": 0.0}, "in_equilibrium_with": ["solid Y₂Te₃ from the Materials Project"], "adds_to_formation_energy_eV": 0.81}}, "structure": {"cell": {"a": 3.924, "c": 12.464}, "sites": [["Y", "4e", 0, 0, 0.3367], ["O", "4d", 0, 0.5, 0.25], ["Te", "2a", 0, 0, 0]], "relaxed_in": "r²SCAN", "starting_structure": "a calculated one from the Materials Project"}, "ground_state": {"method": "r²SCAN", "program": "our DFT code", "energy_above_hull_meV_per_atom": 0, "magnetic_order": "none"}, "notes_on_the_results": {"notes": ["Aligned by the mean electrostatic potential, HSE06's valence-band top lies 0.23 eV below r²SCAN's, and its conduction-band bottom 0.01 eV below r²SCAN's, whose gap is 1.43 eV with the supercell's settings. These values leave out spin–orbit coupling, which narrows the ground state's gap by 0.02 eV. Unless it is said below, a deep level stays put while those edges move, so its depth changes by that edge's shift.", "The formation energies and levels are from single points in our DFT code with r²SCAN, at the same k-point, on the structures that VASP relaxed: the perfect cell's and the defect's at charges of +2, +1 and 0. The elements' energies are our DFT code's too, as the chemical potentials are. The structures, the spins and the orbitals that decide which states count are VASP's. So are r²SCAN's own gap and band edges above.", "At a charge of 0, it has 2 Y at 2.12 Å, 2 Te at 3.23 Å and 4 O at 3.37 Å, where Te had 10 Y at 3.44 to 4.20 Å, 8 O at 3.68 Å and 4 Te at 3.92 Å (of which 8 Y are now 3.85 to 4.92 Å away, 4 O are now 4.55 Å away and 2 Te are now 4.69 Å away), and lies 1.7 Å off the site. At a charge of +2, it has 2 Te at 2.12 to 3.70 Å, 4 Y at 2.31 to 3.47 Å and 2 O at 3.13 Å, where Te had 10 Y at 3.44 to 4.20 Å, 8 O at 3.68 Å and 4 Te at 3.92 Å (of which 6 Y are now 4.74 to 5.43 Å away, 6 O are now 3.93 to 5.21 Å away and 2 Te are now 4.79 to 5.68 Å away), and lies 2.3 Å off the site.", "That near the valence-band top, and at so high a charge, (+2/0) may not lie in the gap at all, given the error of the correction for the cell's size.", "At a charge of +2 it has moved so far that it is really an interstitial beside a vacancy. An electron that might trap itself beside it wasn't sought. Only the nearest neighbours are listed, so longer bonds may be left out.", "With two or more holes, this defect may have a lower structure than the search found, since the atoms around it can then bond or move in more ways than were tried. So the values that this is likeliest to change aren't given, and the others are for the structures that were found."]}, "run_times": {"this_property": ["Our DFT code, r²SCAN single point (5 atoms, 100 k-points): 4 s on 4 vCPUs (AMD EPYC).", "Our DFT code, HSE06 single point with band energies (5 atoms, 147 k-points, bands at 4 k-points): 6.1 min on 16 vCPUs (AMD EPYC).", "Our DFT code, r²SCAN single point with band energies (5 atoms, 243 k-points, bands at 4 k-points): 5 s on 4 vCPUs (AMD EPYC).", "Our DFT code, r²SCAN DFPT Γ-point phonons, permittivity and Born charges with their ground state (5 atoms, 147 k-points, further k-points of its own for the field's response): 34 s on 4 vCPUs (AMD EPYC).", "pydefect, finite-size charge corrections, 16 runs: 2 to 7 s each on 4 vCPUs, summing to 46 s.", "Our DFT code, r²SCAN single point, 4 runs (60 atoms, 1 k-point): from 17 s (charged cell) to 35 s (spin-polarised, charged cell) on 4 vCPUs (Intel Xeon), summing to 2.0 min.", "Its runs, timed or not, include those on the perfect crystal, and any on an element, but not those behind its hull of competing phases."]}}